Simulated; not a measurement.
{"formula": "C12H16O3", "space_group": "P-1", "property": "effective masses", "method": {"name": "r²SCAN+rVV10 without spin–orbit coupling or phonons, as the bare bands' conductivity masses, averaged over each edge's carriers at 300 K", "program": "The DFT code and BoltzTraP2 26.3.1"}, "notes": ["A carrier's mass is the harmonic mean over directions.", "The distance to the next band is the least at one k-point, among the states within 0.1 eV of the edge.", "A density-of-states mass gives the effective density of states at 300 K, and can lie under the conductivity mass where a band isn't parabolic.", "Values are capped at 50 mₑ. A heavier mass is only rough, and the interpolation's noise can make it far too light.", "Coordinates of k are in the reciprocal axes of the conventional cell.", "The remaining notes are on the crystal's structure and ground state.", "In a crystal of molecules, the gap in r²SCAN+rVV10 was typically 35 to 45% narrower than by G₀W₀ in our tests."], "values": {"electron_mass_mₑ": 13, "electron_masses_by_direction_mₑ": {"at 18° from the normal to the bc plane": 8.6, "at 15° from the normal to the ac plane": 13, "at 11° from c": 25}, "electron_density_of_states_mass_mₑ": 8.9, "effective_density_of_conduction_states_at_300_K_per_cm3": 6.6e+20, "conduction_bottom_at": "near k = (0.43, −0.16, 0.29)", "distance_to_the_next_conduction_band_eV": 0.06, "hole_mass_mₑ": 28, "hole_masses_by_direction_mₑ": {"at 10° from a": 16, "at 13° from b": 27, "at 8° from the normal to the ab plane": "over 50"}, "hole_density_of_states_mass_mₑ": 15, "effective_density_of_valence_states_at_300_K_per_cm3": 1.5e+21, "valence_top_at": "near k = (0.13, −0.01, 0.5)", "distance_to_the_next_valence_band_eV": 0.01}, "structure": {"cell": {"a": 7.087, "b": 7.929, "c": 10.304, "alpha": 74.86, "beta": 69.11, "gamma": 88.66}, "sites": [["C", "2i", -0.0008, 0.27, 0.4914], ["C", "2i", 0.1404, 0.7402, 0.0925], ["C", "2i", 0.1655, 0.6943, 0.5729], ["C", "2i", 0.2007, 0.846, 0.6289], ["C", "2i", 0.2091, 0.885, 0.1184], ["C", "2i", 0.2347, 0.5828, 0.1146], ["C", "2i", 0.3558, 0.8177, 0.7017], ["C", "2i", 0.3702, 0.8762, 0.168], ["C", "2i", 0.3993, 0.9813, 0.7402], ["C", "2i", 0.3952, 0.5736, 0.1632], ["C", "2i", 0.4357, 0.0319, 0.1977], ["C", "2i", 0.4629, 0.7189, 0.1897], ["H", "2i", 0.0338, 0.8581, 0.4297], ["H", "2i", 0.0127, 0.3669, 0.5463], ["H", "2i", 0.0431, 0.3553, 0.9752], ["H", "2i", 0.0561, 0.8721, 0.7043], ["H", "2i", 0.1247, 0.5727, 0.6606], ["H", "2i", 0.1461, 0.2686, 0.4073], ["H", "2i", 0.1373, 1.0064, 0.0992], ["H", "2i", 0.2328, 0.3401, 0.1127], ["H", "2i", 0.2487, 0.965, 0.5384], ["H", "2i", 0.3071, 0.6739, 0.4911], ["H", "2i", 0.2617, 0.0162, 0.8169], ["H", "2i", 0.3004, 0.7079, 0.7993], ["H", "2i", 0.4103, 0.2909, 0.7744], ["H", "2i", 0.4425, 0.0937, 0.6441], ["H", "2i", 0.4647, 0.4509, 0.1795], ["H", "2i", 0.497, 0.7802, 0.6308], ["O", "2i", 0.0177, 0.2477, 0.9536], ["O", "2i", 0.1624, 0.4452, 0.0865], ["O", "2i", 0.3555, 0.171, 0.1762]], "relaxed_in": "r²SCAN+rVV10", "starting_structure": "a measured one from the Crystallography Open Database"}, "ground_state": {"method": "r²SCAN+rVV10", "program": "dft", "energy_above_hull_meV_per_atom": 131, "magnetic_order": "none"}, "notes_on_the_results": {"notes": ["Holes, whose edge lies at a point near k = (0.13, −0.01, 0.5): 16.2 mₑ at 10° from a, 26.7 at 13° from b and 140 at 8° from the normal to the ab plane, with a harmonic mean of 28.1. Their density-of-states mass, with all bands and valleys, is 15.3 mₑ. At the edge's own wavevector, the next band lies 0.07 eV lower. Among the states within 0.1 eV of the edge, that vertical distance falls to about 0.01 eV.", "The remaining notes are on the crystal's structure and ground state.", "Its volume ends 9% smaller than in the measured structure from which it began. The calculation leaves out thermal and zero-point expansion."], "on_the_method": {"known_error": "We have no test on crystals of molecules or on bands as narrow as its electrons' and holes', whose masses depend strongly on the functional, and whose real carriers often hop as small polarons."}}, "run_times": {"this_property": ["r²SCAN+rVV10 single point with band energies, 5 runs (62 atoms, 24 k-points): from 14 s (bands at 2 k-points) to 52 s (bands at 320 k-points) on 16 vCPUs, summing to 2.5 min.", "BoltzTraP2, band interpolation and Boltzmann transport (62 atoms, 4 bands, 307 irreducible k-points): 2 s on 4 vCPUs (Intel Xeon).", "Together these used 40 vCPU-minutes."]}}